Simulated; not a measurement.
{"formula": "La2HBr3", "space_group": "C2/m", "property": "electric field gradients and quadrupole couplings", "method": {"name": "r²SCAN+rVV10", "program": "dft", "known_error": "In our tests on 74 crystals, none a known magnet or with a U, 83 quadrupole couplings lay typically 10% from the measured ones, but small ones can be far off, and in four salts with nearly degenerate d orbitals Fe's Mössbauer splittings were mostly 1.6 to 3 times too large."}, "notes": ["The gradients are for atoms at rest. Vzz is the tensor's principal value of largest size. A coupling is the size of eQVzz/h, for the isotope's tabulated quadrupole moment Q (Stone, IAEA, INDC(NDS)-0833, 2021). A site's number counts its element's sites in the structure's order.", "The gradients are those of the magnetic state, whose order, uneven filling of the orbitals or slight distortion can give a site a gradient or an asymmetry that the structure's symmetry forbids. Where it makes a site's atoms differ, the largest is given. An NQR line leaves out the hyperfine field of that order, which would split it.", "Our tests had no ²H.", "The remaining notes are on the crystal's structure and ground state.", "r²SCAN+rVV10 can choose the wrong magnetic order, or give one to a crystal that really has none."], "caution": "The crystal's structure or ground state is in some doubt; see the notes after the results.", "values": {"sites": {"La1": {"Vzz_1e21_V_per_m2": -2.91, "asymmetry": 0.04, "isotope": "139La", "quadrupole_coupling_size_MHz": 14.5, "highest_NQR_line_MHz": 3.1}, "La2": {"Vzz_1e21_V_per_m2": -2.52, "asymmetry": 0.52, "isotope": "139La", "quadrupole_coupling_size_MHz": 12.5, "highest_NQR_line_MHz": 2.61}, "H": {"Vzz_1e21_V_per_m2": 0.097, "asymmetry": 0.1, "isotope": "2H", "quadrupole_coupling_size_MHz": 0.0067, "highest_NQR_line_MHz": 0.0052}, "Br1": {"Vzz_1e21_V_per_m2": -4.06, "asymmetry": 0.62, "Vzz_axis": "at 67° to its shortest bond (to La)", "isotope": "79Br", "quadrupole_coupling_size_MHz": 30.3, "highest_NQR_line_MHz": 16.1}, "Br2": {"Vzz_1e21_V_per_m2": 9.0, "asymmetry": 0.31, "Vzz_axis": "towards a neighbouring La", "isotope": "79Br", "quadrupole_coupling_size_MHz": 67.2, "highest_NQR_line_MHz": 34.1}, "Br3": {"Vzz_1e21_V_per_m2": 1.45, "asymmetry": 0.55, "Vzz_axis": "at 80° to its shortest bond (to La)", "isotope": "79Br", "quadrupole_coupling_size_MHz": 10.8, "highest_NQR_line_MHz": 5.68}}}, "structure": {"cell": {"a": 16.972, "b": 4.109, "c": 11.086, "beta": 118.08}, "sites": [["La", "4i", 0.1005, 0, 0.4652], ["La", "4i", 0.3623, 0, 0.2084], ["H", "4i", 0.0643, 0, 0.6519], ["Br", "4i", 0.1563, 0, 0.0075], ["Br", "4i", 0.2575, 0, 0.3701], ["Br", "4i", 0.4515, 0, 0.762]], "relaxed_in": "r²SCAN+rVV10", "starting_structure": "a calculated one from the Alexandria database"}, "ground_state": {"method": "r²SCAN+rVV10", "program": "dft", "energy_above_hull_meV_per_atom": 53, "magnetic_order": "antiferromagnetic"}, "notes_on_the_results": {"notes": ["By Löwdin's projections, Br1's p orbital along the axis of Vzz holds 1.83 electrons, and the two across it 1.77 each on average; Br2's p orbital along the axis of Vzz holds 1.72 electrons, and the two across it 1.79 each on average; Br3's p orbital along the axis of Vzz holds 1.77 electrons, and the two across it 1.77 each on average. These counts move charge from anions to cations, so they compare only between sites with like neighbours, and to about 0.03 electron. In our tests an imbalance of under 0.2 electron followed the gradient poorly.", "The remaining notes are on the crystal's structure and ground state.", "Against the structure on which the magnetic orders were first compared, the lowest one's relaxation strains the crystal by up to 1.2% and shifts atoms by up to 0.10 Å.", "In r²SCAN+rVV10, a gap as narrow as this crystal's is often half the real one, or less."]}, "run_times": {"this_property": ["r²SCAN+rVV10 single point with electric field gradients (24 atoms, 144 k-points, spin-polarised): 83 s on 16 vCPUs (AMD EPYC).", "r²SCAN+rVV10 single point (24 atoms, 144 k-points, spin-polarised): 4.7 min on 16 vCPUs (Intel Xeon).", "Together these used 97 vCPU-minutes."]}}